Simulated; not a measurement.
{"film": "amorphous In–Ga oxide (In:Ga = 3:1)", "defect": "one added H", "series": "Added H atoms in amorphous In–Ga oxide (In:Ga = 3:1), from site to site", "method": "Plane-wave PAW DFT in our DFT code, at the one k-point (¼, ¼, ¼) and at the film's own fixed lattice. r²SCAN found the structures, with the middle of a smooth cutoff at 330 eV in the searches and then at 540 eV. HSE06, DD-PBE0 and HISS are single points at those structures, at 510 eV. DD-PBE0 has 1/ε∞ = 0.255 of exact exchange, by the film's calculated ε∞, and HISS is a double range-separated hybrid. An even number of electrons was relaxed without spin, and then tested for a lower magnetic state in r²SCAN, but in the hybrids only at saddles with a narrow gap. \"HSE06, relaxed\" is no single point, but has each structure converged again in HSE06. At each charge DFT relaxed starting structures about the site, and for a full shell that stayed there a learned potential proposed more. The lowest form at the site was taken, which needn't be the lowest in the cell. Where hops were searched, it then settled, step by step, into any lower minimum that it reaches with its electrons kept, either over less than 0.2 eV or, if that minimum is no hop away, by a way no higher than its lowest hop. Values are for the settled form unless they say otherwise. H was searched throughout one sphere, of radius 3.5 Å about an O, so its forms lie at different places. At +1 it's a hydroxyl. At −1 it was searched as H⁻ on metal, and separately as a hydroxyl beside two electrons that metals trap within 4.2 Å of the H, and a level takes the lower of those in each method unless it says otherwise. That second search mostly began by drawing two metals together as the O between them made way. It had no learned potential, hops or settling, so how fast its form arises is unknown, and charge 0 wasn't started from it. A formation energy has the Fermi level at the conduction edge, counts O from ½O₂ and H from ½H₂ at rest, and has Kumagai and Oba's correction for a charge's images. A level (q/q′) is the Fermi level at which those charges tie. Levels are counted from the same method's conduction edge in the perfect cell, with its atoms at rest, so a negative one is in the gap and a positive one in the band. That edge is at Γ, from a 2×2×2 mesh. Electrons that spread over more than a quarter of the atoms are the band's, and give no value. Atoms' shares and charges, lengths and harmonic wavenumbers are r²SCAN's. A free energy adds the ideal gas and three modes for each atom that comes or goes, and no other change in the film's vibrations or edges. To see whether the glass itself had relaxed, each full shell's form was undone, with any missing O put back in the best of up to 25 holes. A form one hop away wasn't, and may include such a gain. It's the end of one of the lowest few hops, and others may end lower. In, Ga and Zn count as bonded to O within 2.65, 2.35 and 2.5 Å, and to H within 2.45, 2.2 and 2.25. A bond to O is broken or made if it passes that by 0.15 Å on both sides. Coordinates are in Å from the O, the vacant site, the H or the middle of two H.", "film's_making": "The film is modelled by 8 cubic, periodic and stoichiometric cells of 180 atoms, with no surface and no hydrogen of their own. A learned potential cooled each from a melt, at 10 K/ps from 1,900 to 700 K, at no pressure. r²SCAN relaxed the cells to zero pressure, though a cube keeps a shear stress of about 1 GPa, and aged them: it put a vacancy (neutral, and +2) or a proton at each O, or a hydride beside each metal atom, relaxed, undid that and relaxed again, and kept any form that was over 0.04 eV lower with no O–O or metal–metal bond. A wider search can still find lower ones. A sputtered or ALD film isn't made so, and its structure may differ.", "known_errors": "At 34 sites r²SCAN's search was repeated with twice the effort and another seed. Of their 60 forms, 49 kept their energy within 0.05 eV. Seven came out lower, by up to 0.4 eV (about 30% of r²SCAN's gap), and four higher, by up to 0.75. Forms in five compositions were relaxed again in cells eight times as large, in r²SCAN at the lower cutoff and with no new search. Some bare vacancies then gave their electrons to the band, and fell by 0.4 to 1.5 eV (30% of r²SCAN's gap or more), so the small cell can hold forms that a film wouldn't. They were all three neutral ones whose filled level lay within 0.3 eV of the conduction edge, three of 13 from there to 0.7, and seven of nine at +1 within 0.6, but none of 13 deeper forms. With electrons kept at the defect, 39 levels moved by 0.05 eV (root mean square; 4% of that gap), and 81 formation energies by 0.06, but 20 others, in which more than five atoms move over 0.5 Å, by 0.18 (15%). At the same structures, 16 r²SCAN levels differed in VASP by 0.04 eV, and 40 formation energies by 0.07 (root mean squares; 3 and 5% of the gap). From each method's conduction edge, 29 levels lay on average 0.57 eV higher in r²SCAN than in the RPA with G₀W₀'s edge, and 0.40 higher in HSE06 (19 and 14% of G₀W₀'s gap). DD-PBE0's and HISS's differed from the RPA's by 2 and 5% of it (root mean squares), though their gaps are 17% wider. Those tests were made before the hydroxyl was searched at −1. With about twice the starts its energy stayed within 0.05 eV at 17 of 24 sites, fell at six, by up to 0.3 eV (about 25% of r²SCAN's gap), and rose at one, by 0.4. A site then also starts from the whole cell's other minima, which lowered about one in eight, by a median of 0.3 eV and up to 1.2. Others may be missed by as much. In cells eight times as large, 20 forms with two electrons trapped beside one H were relaxed again too. Five of the nine whose filled level lay over r²SCAN's conduction edge or within 0.3 eV of it gave them to the band, but none of 11 deeper ones. With their electrons kept, their levels moved by 0.05 eV (root mean square; 3% of r²SCAN's gap). With the hydroxyl, 13 r²SCAN levels differed in VASP by 0.02 eV (2% of the gap), and 11 lay on average 0.57 eV over the RPA's, HSE06's 0.36 over, DD-PBE0's 0.04 under and HISS's 0.06 over (19, 12, 1 and 2% of G₀W₀'s gap). The correction for images puts its whole charge at the H, which by a model of two point charges lowers its level by about 0.02 eV.", "lab_check": "We found no measured thermodynamic level or formation energy of this defect in an amorphous film, so those and their trends with composition are unchecked. r²SCAN and HSE06 make H a shallow donor in crystalline ZnO, In₂O₃ and β-Ga₂O₃, as H or muonium is observed to be, while DD-PBE0 and HISS put its (+1/−1) level 0.3 eV under β-Ga₂O₃'s conduction edge. In dense amorphous InGaZnO₄ each method makes the lowest H⁺ stabler than the lowest H⁻ up to the conduction edge, in all eight cells, and in HSE06 no neutral atom was stable at any of 58 sites, as measured carriers and muons imply. A hydroxyl beside two trapped electrons, which was searched after that check, is stabler than the cell's lowest H⁺ at the edge in one of them in DD-PBE0 and HISS, and in none in r²SCAN or HSE06. With no bar set, H⁻'s filled level there (at the 50 or so sites where it stood out from the valence band) was on average 27% shallower in HSE06 than a measured state that grows with H but may be OH's, and 3 to 6% deeper in HISS and DD-PBE0. Five of hydrogen's harmonic wavenumbers in crystalline ZnO and In₂O₃ were 5.3% from measured ones in r²SCAN (root mean square, with the stretches' anharmonicity taken out), which just misses our bar of 5%. HSE06's gap of amorphous InGaZnO₄ is 21% under measured ones, and DD-PBE0's and HISS's are 8 to 9% over.", "cell": {"atoms": "In54 Ga18 O108", "side_Å": 13.36, "film's_density_g/cm³": 6.51}, "site": "cell 2, site 76, an O that was chosen at random, apart from its cell's others", "cell's_gap_eV": {"r²SCAN": 1.31, "HSE06": 2.28, "DD-PBE0": 3.02, "HISS": 3.21, "HSE06, relaxed": 2.39}, "calculated_static_permittivity_in_the_correction": 15.0, "charges": [{"charge": "+1", "starting_structures": "58, of which 12 went to another place or bonding", "hydrogen_is": "a hydroxyl", "hydrogen": [{"nearest_O_Å": 1.021, "next_O_Å": 1.5, "between_those_O_Å": 2.51, "nearest_O's_metals": "Ga at 1.92 Å (5 O), In at 2.14 Å (6 O), In at 2.25 Å (6 O)", "Bader_charge_e": 0.62}], "from_the_chosen_site_Å": 2.49, "film's_change": {"furthest_move": "O by 0.23 Å"}, "atoms_within_3.5_Å_xyz": "H 0.00 0.00 0.00; O 0.29 -0.91 -0.36; O -0.48 1.24 0.70; Ga -0.30 -2.25 0.87; In -1.24 -1.14 -1.83; Ga -1.94 0.44 1.50; O 0.32 -1.00 2.27; In 1.47 0.73 1.91; O 0.25 0.43 -2.53; O -2.02 -1.35 0.97; In 2.13 -0.29 -1.51; O 2.81 -0.17 0.46; O -0.91 -3.15 -0.85; In -0.66 3.36 0.53; O -2.85 0.08 -1.99; O 1.40 2.85 1.44", "H's_wavenumbers_cm⁻¹": [2591, 1274, 1237], "formation_energy_eV": {"r²SCAN": -1.17, "HSE06": -1.07, "DD-PBE0": -0.75, "HISS": -0.74}, "of_which_the_images'_correction_in_r²SCAN_eV": 0.1, "to_add_for_a_free_energy_eV": {"for its H, against 0.05 bar of H₂": {"100 °C": 0.43, "250 °C": 0.56}}}, {"charge": "0", "searched_without": "any start from the hydroxyl beside trapped electrons, which with one electron may be a form too, and the lowest", "starting_structures": "2, of which 1 trapped their charge elsewhere in the film and 1 gave electrons to the conduction band", "no_form": "r²SCAN found none here, and the hybrids weren't tried."}, {"charge": "−1", "searched_as": "H⁻ on metal", "starting_structures": "45, of which 8 went to another place or bonding and 16 gave electrons to the conduction band", "hydrogen_is": "H on metal", "hydrogen": [{"nearest_O_Å": 2.143, "its_metals": "Ga at 1.53 Å (3 O), In at 2.27 Å (5 O)", "Bader_charge_e": -0.41}], "from_the_chosen_site_Å": 2.48, "film's_change": {"furthest_move": "O by 1.91 Å", "move_over_0.5_Å": "4 O", "bonds_broken": "3 In–O and 1 Ga–O", "bonds_made": "6 In–O"}, "atoms_within_3.5_Å_xyz": "H 0.00 0.00 0.00; Ga -1.34 -0.68 0.28; O 1.72 1.28 -0.06; In 2.13 -0.77 0.20; In -0.22 2.26 -0.93; O -0.48 0.79 -2.41; O -1.71 -0.13 2.05; O 1.04 -1.95 -1.57; O 1.03 -2.31 0.99; O -2.73 0.26 -0.58; O -1.39 -2.47 -0.29; O -1.50 2.26 1.03; O 1.29 0.54 2.76; In -0.38 1.79 2.80; Ga 0.35 -3.36 -0.52", "H's_wavenumbers_cm⁻¹": [2108, 765, 611], "highest_filled_Kohn–Sham_level_with_over_8%_on_H,_where_near_or_over_the_valence_edge_eV": {"HSE06": -1.98, "DD-PBE0": -2.72, "HISS": -2.84, "HSE06, relaxed": -2.03}, "formation_energy_eV": {"r²SCAN": 1.29, "HSE06": 1.24, "DD-PBE0": 0.91, "HISS": 0.88, "HSE06, relaxed": 1.23}, "of_which_the_images'_correction_in_r²SCAN_eV": 0.11, "to_add_for_a_free_energy_eV": {"for its H, against 0.05 bar of H₂": {"100 °C": 0.33}}}, {"charge": "−1", "searched_as": "a hydroxyl beside two trapped electrons", "starting_structures": "101, of which 57 gave electrons to the conduction band, 3 went to another place or bonding and 2 trapped their charge elsewhere in the film", "hydrogen_is": "a hydroxyl", "hydrogen": [{"nearest_O_Å": 0.982, "next_O_Å": 1.83, "between_those_O_Å": 2.77, "nearest_O's_metals": "In at 2.15 Å (5 O), In at 2.19 Å (5 O)", "Bader_charge_e": 0.6}], "trapped_electrons": {"of_the_highest_filled_level": "In with 4 O has 20% (and gains 0.61 e), Ga with 3 O has 18% (and gains 0.52 e)", "closest_of_those_metals": "In–Ga at 2.56 Å, against 3.09 in the perfect film"}, "from_the_chosen_site_Å": 3.02, "film's_change": {"furthest_move": "O by 2.22 Å", "move_over_0.5_Å": "10 O", "bonds_broken": "5 In–O and 3 Ga–O", "bonds_made": "6 In–O"}, "atoms_within_3.5_Å_xyz": "H 0.00 0.00 0.00; O -0.82 0.54 0.01; O 1.64 -0.66 0.48; In 0.83 -0.22 2.51; In -1.76 0.51 -1.97; In -2.50 -0.45 0.90; O -0.98 -1.32 2.22; Ga 2.57 0.99 0.44; O 1.49 1.67 1.79; O 0.05 1.29 -2.69; O 2.33 1.57 -1.25; In -0.82 2.75 1.50; O -2.90 -1.06 -1.06; Ga 1.80 0.39 -2.72; Ga 2.69 -1.87 -0.40", "H's_wavenumbers_cm⁻¹": [3388, 1013, 833], "trapped_electrons'_Kohn–Sham_level_eV": {"r²SCAN": -0.61, "HSE06": -1.24, "DD-PBE0": -1.94, "HISS": -1.85, "HSE06, relaxed": -1.36}, "formation_energy_eV": {"r²SCAN": 0.88, "HSE06": 0.63, "DD-PBE0": 0.3, "HISS": 0.19, "HSE06, relaxed": 0.6}, "of_which_the_images'_correction_in_r²SCAN_eV": 0.03, "relaxed_at_+1,_in_r²SCAN_at_the_lower_cutoff": {"over_the_form_given_at_+1_eV": 0.61, "film's_furthest_atom_from_its_first_place_Å": 1.15}}], "level_(+1/−1)_from_the_conduction_edge_eV": {"r²SCAN": 1.03, "HSE06": 0.85, "DD-PBE0": 0.52, "HISS": 0.47}, "that_level_with_each_form_at_−1_eV": {"searched as H⁻ on metal": {"r²SCAN": 1.23, "HSE06": 1.15, "DD-PBE0": 0.83, "HISS": 0.81}, "searched as a hydroxyl beside two trapped electrons": {"r²SCAN": 1.03, "HSE06": 0.85, "DD-PBE0": 0.52, "HISS": 0.47}}, "stable_charge_at_the_conduction_edge,_before_any_hop": {"r²SCAN": "+1", "HSE06": "+1", "DD-PBE0": "+1", "HISS": "+1"}, "those_methods_agree_on_it": true, "notes": ["At charge +1, relaxing in HSE06 led to another structure, with a move of 0.6 Å, so that has no value.", "In the first form at −1, the film doesn't go back once the defect is undone, but in r²SCAN stays 0.49 eV over where it began.", "In the second form at −1, the film doesn't go back once the defect is undone, but in r²SCAN stays 0.33 eV over where it began."], "note_on_the_runs": "A run of rough relaxations has up to four, with the time of all and the steps of the longest.", "run_times": ["rough r²SCAN relaxations of a search, in our DFT code, 30 runs (180 to 181 atoms): 44 to 514 s each on 8 vCPUs (AMD EPYC, Intel Xeon).", "relaxations with a learned potential, and not DFT, 2 runs (181 atoms): 7 to 8 s each on one shared H100.", "rough r²SCAN relaxations of a search, in our DFT code, 31 runs (180 to 181 atoms): 93 to 3,833 s each on 4 vCPUs (AMD EPYC, Intel Xeon).", "r²SCAN relaxation and single point, in our DFT code, 6 runs (180 to 181 atoms): 209 to 588 s each on 8 vCPUs (AMD EPYC, Intel Xeon).", "single points in HSE06, DD-PBE0, HISS, with the search for lower states, in our DFT code, 3 runs (181 atoms): 48 to 58 s each on one H100.", "HSE06 relaxation and single point, in our DFT code, 3 runs (181 atoms): 29 to 35 s each on one H100.", "r²SCAN force constants by finite differences, in our DFT code, 3 runs (181 atoms): 391 to 632 s each on 8 vCPUs (AMD EPYC, Intel Xeon).", "the molecule H₂ in each method, in our DFT code (2 atoms): 44 s on one H200.", "single points in HSE06, DD-PBE0, HISS, with the search for lower states, in our DFT code (180 atoms): 1,654 s on 16 vCPUs (Intel Xeon).", "HSE06 relaxation and single point, in our DFT code (180 atoms): 451 s on 16 vCPUs (AMD EPYC).", "single points in r²SCAN, HSE06, DD-PBE0, HISS, with the search for lower states, in our DFT code (180 atoms): 11,593 s on 32 vCPUs (Intel Xeon).", "single points in HSE06, with the search for lower states, in our DFT code (180 atoms): 43 s on one H100."]}